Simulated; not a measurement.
{"material": "rutile TiO₂ with 1 Ba for Ti and 2 F for O in 8 formula units, in the lowest arrangement found, stress-free", "wanted": "its energy against competing phases", "series": ["rutile TiO₂ with 1 Ba for Ti in 8 formula units, made neutral, in the lowest arrangement found, stress-free: what makes it neutral changes", "rutile TiO₂ with 1 M for Ti and 2 F for O in 8 formula units, in the lowest arrangement found, stress-free: M changes", "rutile TiO₂ with n times 1 Ba for Ti and 2 F for O, in the lowest arrangement found, stress-free: the share changes"], "method": "Plane-wave PAW DFT in VASP 6.6.1 (a patched build, r10 and r13), at 0 K and without spin, in a neutral periodic cell, Ti₇BaO₁₄F₂. It has a cutoff of 600 eV, mostly the GW potentials, a correction for Pulay stress, and 16 k-points, moved a quarter of a step off Γ. The learned potential PET-MAD relaxed all 29 distinct arrangements of the added and missing atoms. It then searched for distortions from 203 shaken starts, and PBEsol relaxed its lowest 7 minima and went on from the lowest. The arrangements had two searches, of which the second and longer favoured symmetric ones, and replaced the first only if PBEsol put it 3 meV per formula unit lower. Each functional relaxed the atoms and the lattice itself, and went on downhill wherever a vibration at Γ was unstable, alone or with a strain, whose stiffness was taken from the learned potential. So only distortions with this cell's period were tried. Each other phase has its own search and relaxations, in a cell and on a k-mesh of its own. The α-PbO₂-type cell had no test of its vibrations in DFT. For the α-PbO₂-type cell, each functional relaxed PBEsol's lowest form and at least one other, which PBEsol put within 20 meV per formula unit of its lowest, or within 5 meV for each 1% less volume, and which was over 2% denser or the first search's lowest. Each kept its own lowest that was still that phase. HSE06's energies are for the r²SCAN+rVV10 structures, as PBEsol's on a fine k-mesh plus the hybrid's change from it on a coarse one.", "definitions": "A formula unit is that of the undoped host, TiO₂, with its share of any added or missing atoms. Energies have no zero-point or thermal part, and no surfaces. A cell's framework is the bonds of the cations on Ti's sites, up to 1.3 times each one's mean length. The cell counts as its phase while it keeps most of the ideal framework's bonds, gains few others, and keeps roughly its shape, so it may be tilted, distorted, or rebuilt around a dopant. Coordinations are Hoppe's effective ones.", "known_errors": ["Against measurements, where the first method is judged by marks that were set beforehand.", "The enthalpy from undoped rutile to anatase, brookite and α-PbO₂-type TiO₂, in r²SCAN+rVV10, PBEsol, the LDA and HSE06: 3 changes are off by 169%, 287%, 240% and 305% of their mean size (mark 50%); the sign is right in 0, 0, 0 and 0 of 3 (mark 100%). That misses.", "Every method here puts undoped anatase, brookite and α-PbO₂-type TiO₂ below rutile, though all three are measured to lie above it.", "In four cases, finer k-meshes moved these energies by up to 1.5 meV per formula unit (6% of that difference), and HSE06's by up to 4 meV (1% of that one).", "A doped cell is one arrangement, and not an average over them. So the arrangement, and the cell's shape, can decide the sign of a change, and of a trend with the share.", "The learned potential slightly favours polar forms. Of the first 135 cells that were searched again from another seed, two ended lower, by 1 and 4 meV per formula unit. "], "doubts": ["Some of these results are doubtful; see the notes after them."], "the anatase phase's energy over the rutile one's, in meV per formula unit": {"r²SCAN+rVV10": -141.7, "PBEsol": -144.4, "LDA": -152.0, "HSE06": -173.6, "methods_agree_on_the_sign": "yes"}, "the α-PbO₂-type phase's energy over the rutile one's, in meV per formula unit": {"r²SCAN+rVV10": -59.9, "PBEsol": -36.9, "LDA": -50.0, "HSE06": -36.8, "methods_agree_on_the_sign": "yes"}, "changes": {"from": "rutile TiO₂, stress-free", "the anatase phase's energy over the rutile one's, in meV per formula unit": {"r²SCAN+rVV10": -137.4, "PBEsol": -81.6, "LDA": -117.4, "HSE06": -82.3, "methods_agree_on_the_sign": "yes"}, "the α-PbO₂-type phase's energy over the rutile one's, in meV per formula unit": {"r²SCAN+rVV10": -33.3, "PBEsol": -14.5, "LDA": -21.5, "HSE06": -30.6, "methods_agree_on_the_sign": "yes"}}, "each_phase_in_r²SCAN+rVV10": {"rutile": {"space_group": "Imm2", "a_b_c_A": [5.053, 5.053, 2.982], "volume_per_formula_unit_A3": 37.19, "mean_bond_A_and_coordination": {"Ti": [1.918, 5.2], "Ba": [2.552, 5.7]}, "framework's_bonds": {"ideal": 48, "lost": 3, "new": 4}, "largest_shift_from_an_ideal_site_A": 0.72, "HSE06_gap_eV": 4.07}, "anatase": {"space_group": "P-42m", "a_b_c_A": [3.798, 3.798, 10.672], "volume_per_formula_unit_A3": 38.49, "mean_bond_A_and_coordination": {"Ti": [1.925, 5.7], "Ba": [2.594, 6.0]}, "framework's_bonds": {"ideal": 48, "lost": 2, "new": 0}, "largest_shift_from_an_ideal_site_A": 0.99, "HSE06_gap_eV": 3.55}, "α-PbO₂-type": {"space_group": "P1", "a_b_c_A": [4.928, 6.049, 5.007], "volume_per_formula_unit_A3": 36.35, "mean_bond_A_and_coordination": {"Ti": [1.899, 4.9], "Ba": [2.7, 8.6]}, "framework's_bonds": {"ideal": 48, "lost": 5, "new": 6}, "largest_shift_from_an_ideal_site_A": 1.0, "HSE06_gap_eV": 3.85}}, "notes_on_the_results": {"doubts": ["The rutile cell is partly rebuilt, since its framework has 4 bonds that the ideal phase lacks.", "From some starts the learned potential relaxed the α-PbO₂-type cell into another structure, which it put about 16 meV per formula unit lower, so that cell is probably only metastable.", "The α-PbO₂-type cell is partly rebuilt, since its framework has 6 bonds that the ideal phase lacks."]}, "run_times": ["a search with the learned potential PET-MAD, 3 runs (24 atoms): 144 to 180 s each on 16 vCPUs (AMD EPYC, Intel Xeon).", "a search with the learned potential PET-MAD, 3 runs (24 atoms): 181 to 345 s each on 32 vCPUs (AMD EPYC).", "PBEsol relaxation in VASP, 17 runs (24 atoms): 77 to 699 s each on 16 vCPUs (AMD EPYC, Intel Xeon).", "PBEsol forces on displaced atoms in VASP, 5 runs (24 atoms): 814 to 1,348 s each on 16 vCPUs (AMD EPYC, Intel Xeon).", "r²SCAN+rVV10 relaxation in VASP, 4 runs (24 atoms): 384 to 1,085 s each on 16 vCPUs (AMD EPYC, Intel Xeon).", "PBEsol permittivity and Born charges by perturbation theory in VASP, 3 runs (24 atoms): 785 to 1,684 s each on 16 vCPUs (AMD EPYC, Intel Xeon).", "r²SCAN+rVV10 forces on displaced atoms in VASP, 8 runs (24 atoms): 532 to 1,227 s each on 16 vCPUs (AMD EPYC, Intel Xeon).", "LDA relaxation in VASP, 4 runs (24 atoms): 116 to 290 s each on 16 vCPUs (AMD EPYC, Intel Xeon).", "LDA forces on displaced atoms in VASP, 5 runs (24 atoms): 124 to 631 s each on 16 vCPUs (AMD EPYC, Intel Xeon).", "r²SCAN+rVV10 relaxation under constant forces in VASP, 2 runs (24 atoms): 1,402 to 1,546 s each on 16 vCPUs (AMD EPYC).", "r²SCAN+rVV10 levels on a fine mesh in VASP (24 atoms): 473 s on 16 vCPUs (Intel Xeon).", "PBEsol relaxation under constant forces in VASP, 2 runs (24 atoms): 323 to 423 s each on 16 vCPUs (AMD EPYC).", "PBEsol levels on a fine mesh in VASP, 4 runs (24 atoms): 226 to 391 s each on 16 vCPUs (AMD EPYC, Intel Xeon).", "LDA permittivity and Born charges by perturbation theory in VASP (24 atoms): 1,181 s on 16 vCPUs (AMD EPYC).", "LDA relaxation under constant forces in VASP, 2 runs (24 atoms): 340 to 410 s each on 16 vCPUs (AMD EPYC).", "LDA levels on a fine mesh in VASP (24 atoms): 193 s on 16 vCPUs (Intel Xeon).", "HSE06 single point in VASP, 3 runs (24 atoms): 680 to 905 s each on 32 vCPUs (AMD EPYC).", "dielectric-dependent hybrid single point in VASP (24 atoms): 478 s on 32 vCPUs (Intel Xeon).", "a relaxation with the learned potential PET-MAD (24 atoms): 56 s on 8 vCPUs (AMD EPYC)."]}